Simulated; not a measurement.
{"formula": "PdTiO4", "space_group": "I4_1md", "property": "point defect", "of": {"defect": "C on O's site", "site": ["O", "8b", 0, 0.306, 0.99]}, "method": {"name": "HSE06 supercell at one k-point, with the atoms held where r²SCAN left them after a search in PBEsol, and corrected for its size", "program": "VASP 6.6.1, with our DFT code for the band gap and the permittivities, and pydefect 0.10.1 for the correction"}, "notes": ["Charges from 0 to −2 were calculated, in a supercell of 96 atoms whose images lie 11.0 Å apart. There, at one mean-value k-point, away from Γ, VASP relaxed nine defect structures with PBEsol, and then, with r²SCAN, the best at each charge that the defect held. A relaxation stops, often at its first step in the second functional, once it is predicted to gain under 4 meV more in the first or 8 meV in the second, and that gain is counted. One that runs out of steps may have up to 50 meV left. The size correction (after Kumagai and Oba) uses a static permittivity of 30 to 51 by axis. Of two sites it is on the one that is lowest at a charge of −2, by 2.02 eV in PBEsol. Its other charges were started only there, and on another site its levels may differ.", "VASP then ran HSE06 on one of the defect's structures and on the perfect cell, with the atoms held. Those are the states that were stable in r²SCAN or might become so, and the hybrid hasn't tested any other charge. The valence-band top is the perfect cell's highest level, moved by r²SCAN's step from its k-point to the true top, and the gap of 2.2 eV is HSE06's by our DFT code.", "Only the nearest neighbours are listed, so longer bonds may be left out."], "caution": "The crystal's structure or ground state is in some doubt; see the notes after the results.", "values": {"host_band_gap_eV": 2.16, "stable_charges": [0], "further_charges_may_be_stable": true, "transition_levels": []}, "structure": {"cell": {"a": 6.477, "c": 6.044}, "sites": [["Pd", "4a", 0, 0, 0], ["Ti", "4a", 0, 0, 0.4919], ["O", "8b", 0, 0.305, 0.5038], ["O", "8b", 0, 0.306, 0.99]], "relaxed_in": "r²SCAN", "starting_structure": "a calculated one from the Alexandria database"}, "ground_state": {"method": "r²SCAN", "program": "our DFT code", "energy_above_hull_meV_per_atom": 27, "magnetic_order": "none"}, "notes_on_the_results": {"notes": ["The defect is neutral at every Fermi level, with no level found in the gap. No positive state was found to be stable in the gap. No negative state was found to be stable in the gap.", "Counting from the valence-band top, the study from r²SCAN's energies, in the same gap, has no level in the gap.", "At a charge of 0, it has 2 Pd at 1.86 to 1.92 Å and 1 Ti at 2.25 Å, where O had 1 Ti at 1.96 Å and 2 Pd at 1.98 to 2.01 Å.", "No run was made at a positive charge, since the search stops where PBEsol shows no level of the defect's own for more holes, so such a state isn't ruled out.", "The remaining notes are on the crystal's structure and ground state.", "In our tests on compounds of Rh, Ir, Pd, Pt or Au with oxygen or a halogen, so narrow a gap in r²SCAN was typically 45 to 65% narrower than HSE06's, which may itself be too wide."], "on_the_method": {"known_error": "Only two deep acceptors' levels were checked, which were 0.06 and 0.13 eV deeper than measured."}}, "run_times": {"this_property": ["Our DFT code, r²SCAN single point (12 atoms, 72 k-points): 9 s on 4 vCPUs (Intel Xeon).", "Our DFT code, HSE06 single point with band energies (12 atoms, 5×5×5 k-mesh, bands at 5 k-points): 54 s on 16 vCPUs (Intel Xeon).", "Our DFT code, r²SCAN single point with band energies (12 atoms, 192 k-points, bands at 4 k-points): 11 s on 4 vCPUs (Intel Xeon).", "Our DFT code, r²SCAN DFPT Γ-point phonons, permittivity and Born charges with their ground state (12 atoms, 192 k-points, further k-points of its own for the field's response): 56 s on 16 vCPUs (Intel Xeon).", "pydefect, finite-size charge corrections, 6 runs: 2 s each on 4 vCPUs (Intel Xeon), summing to 12 s.", "Its runs, timed or not, include those on the perfect crystal, and the semilocal search for the defect's structures."]}}